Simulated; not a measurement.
{"formula": "C18H15FN2O2", "space_group": "P-1", "property": "orbital make-up of the electronic states", "method": {"name": "r²SCAN+rVV10, with Löwdin's projections of the states", "program": "our DFT code", "known_error": "In our tests on 61 crystals, our DFT code and VASP agreed within 0.05 eV on a centre and 1 point on a share nine times in ten, but another choice of orbitals often changes a share by 10 to 60% of itself, and typically moves a centre by 0.1 eV, or by 0.3 for an early metal's d and 0.7 for a metal's p."}, "notes": ["Our DFT code projects the states on free atoms' orbitals, made orthogonal by Löwdin's method, and our own script averages over energy, so counts and shares are approximate.", "A shell's centre is the mean energy of the middle 80% of its filled states, over all its element's atoms, and its marks are the means around their 10% and 90% points. Its count includes its share of the bonds, so a formally empty shell has one too.", "What a shell has below the lowest energy that is counted, as in the 2s bands of N, O and F, is left out, so its count can be short.", "Energies are from the valence-band top, and states are counted down to −12 eV. A shell may have gaps between its marks, so its centre is a mean and needn't be a level. Weight in a distant band can pull a mark far out, and the centre too.", "The shares of the highest filled and the lowest empty state are means over any states that are degenerate with them. Those within 0.3 eV can differ, since a flatter band nearby can outweigh that state.", "The rest of the states lies in shells that aren't named, such as most elements' outer s, or in no orbital, as between the atoms.", "The remaining notes are on the crystal's structure and ground state.", "In a crystal of molecules, the gap in r²SCAN+rVV10 was typically 35 to 45% narrower than by G₀W₀ in our tests."], "values": {"filled_shells": {"C 2p": {"electrons_per_atom": 2.8, "centre_eV": -5.07, "lower_mark_eV": -9.7, "upper_mark_eV": -1.2}, "H 1s": {"electrons_per_atom": 0.7, "centre_eV": -5.89, "lower_mark_eV": -9.9, "upper_mark_eV": -3.2}, "O 2p": {"electrons_per_atom": 4.4, "centre_eV": -4.19, "lower_mark_eV": -7.8, "upper_mark_eV": -1.6}, "N 2p": {"electrons_per_atom": 3.1, "centre_eV": -4.67, "lower_mark_eV": -9.9, "upper_mark_eV": -1.0}, "F 2p": {"electrons_per_atom": 5.2, "centre_eV": -6.3, "lower_mark_eV": -9.4, "upper_mark_eV": -3.6}}, "shares_within_0.3_eV_of_the_valence_band_top_percent": {"C 2p": 71, "N 2p": 25, "O 2p": 2, "H 1s": 1, "the rest": 1}, "shares_within_0.3_eV_of_the_conduction_band_bottom_percent": {"C 2p": 50, "N 2p": 26, "O 2p": 18, "H 1s": 2, "the rest": 5}, "shares_of_the_highest_filled_state_percent": {"C 2p": 70, "N 2p": 26, "O 2p": 2, "H 1s": 1, "the rest": 1}, "shares_of_the_lowest_empty_state_percent": {"C 2p": 53, "N 2p": 21, "O 2p": 19, "H 1s": 2, "the rest": 5}}, "structure": {"cell": {"a": 7.548, "b": 9.326, "c": 10.817, "alpha": 106.42, "beta": 91.85, "gamma": 101.17}, "sites": [["C", "2i", 0.0256, 0.2444, 0.2301], ["C", "2i", 0.0546, 0.7378, 0.6539], ["C", "2i", 0.0772, 0.8432, 0.8856], ["C", "2i", 0.0818, 0.8828, 0.3385], ["C", "2i", 0.1594, 0.644, 0.2541], ["C", "2i", 0.2078, 0.5404, 0.1377], ["C", "2i", 0.2216, 0.3191, 0.229], ["C", "2i", 0.2355, 0.8053, 0.6525], ["C", "2i", 0.2335, 0.5601, 0.0171], ["C", "2i", 0.2588, 0.9102, 0.8864], ["C", "2i", 0.2829, 0.4262, 0.9443], ["C", "2i", 0.295, 0.4744, 0.7304], ["C", "2i", 0.3339, 0.8878, 0.7691], ["C", "2i", 0.3229, 0.3839, 0.8094], ["C", "2i", 0.3277, 0.4315, 0.6009], ["C", "2i", 0.387, 0.2506, 0.7564], ["C", "2i", 0.3878, 0.2969, 0.5481], ["C", "2i", 0.4181, 0.2073, 0.6268], ["H", "2i", 0.0256, 0.1716, 0.6145], ["H", "2i", 0.0218, 0.3311, 0.437], ["H", "2i", 0.0157, 0.857, 0.9765], ["H", "2i", 0.0354, 0.9648, 0.2981], ["H", "2i", 0.2003, 0.9391, 0.4079], ["H", "2i", 0.22, 0.6595, 0.9888], ["H", "2i", 0.2735, 0.3994, 0.3232], ["H", "2i", 0.2975, 0.7895, 0.5621], ["H", "2i", 0.2446, 0.5777, 0.7697], ["H", "2i", 0.3058, 0.2342, 0.2027], ["H", "2i", 0.3395, 0.9786, 0.9756], ["H", "2i", 0.3041, 0.5031, 0.5411], ["H", "2i", 0.4126, 0.183, 0.8186], ["H", "2i", 0.4111, 0.2624, 0.4465], ["H", "2i", 0.4676, 0.1032, 0.5875], ["O", "2i", 0.1302, 0.7715, 0.2303], ["O", "2i", 0.1473, 0.6202, 0.3586], ["N", "2i", 0.2441, 0.4012, 0.1327], ["N", "2i", 0.2882, 0.3303, 0.0163], ["F", "2i", 0.5124, 0.9495, 0.7688]], "relaxed_in": "r²SCAN+rVV10", "starting_structure": "a measured one from the Crystallography Open Database"}, "ground_state": {"method": "r²SCAN+rVV10", "program": "our DFT code", "energy_above_hull_meV_per_atom": 245, "magnetic_order": "none"}, "notes_on_the_results": {"notes": ["The remaining notes are on the crystal's structure and ground state.", "Its volume ends 8% smaller than in the measured structure from which it began. The calculation leaves out thermal and zero-point expansion."]}, "run_times": {"this_property": ["Our DFT code, r²SCAN+rVV10 single point with density of states (76 atoms, 36 k-points, 336-point k-mesh for the density of states): 7.9 min on 16 vCPUs (Intel Xeon)."]}}